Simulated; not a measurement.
{"formula": "La2Co4Ge3P", "space_group": "P4mm", "property": "magnetic ground state among collinear orders", "method": {"name": "r²SCAN", "program": "dft", "known_error": "On metals of V to Ni other than oxides and halides in our tests, it told rightly whether a magnet has a net moment or is an antiferromagnet in 82 of 96, made strong magnets' net moments 14% too large on average, and gave moments to 13 of 22 that have no magnetic order. Its competing phases and elements may have used one too. Put on one zero, their energies agreed within 0.13 meV per atom in nine of ten, but about one magnetic run in fifty ended in another state."}, "notes": ["The moments are spins alone, and a site's is that within a sphere whose radius is about 0.4 of its atom's shortest bond.", "A label such as Co1 counts that element's sites, in the structure's order.", "The polarisation is averaged over about 0.1 eV.", "Moments that are too large can reverse the polarisation's sign, as they do in iron.", "r²SCAN puts the magnetic metals Cr, Fe and Co too low in energy beside many of their compounds, so one that has been made can seem unstable, most of all where that element is among its competing phases.", "In our tests r²SCAN made most magnetic metals' net moments too large, a few by over half. A weak moment can be several times too large, and even a large one may not be real."], "caution": "Some of these results are doubtful; see the notes after them.", "values": {"magnetic_order": "ferromagnetic", "kind_of_order_is_decided_in_this_method": false, "net_moment_μB_per_formula_unit": 3.37, "magnetisation_T": 0.23, "site_moments_μB": {"Co1": 0.98, "Co2": 0.81}, "spin_polarisation_at_fermi_level_percent": 13, "list_of_orders": [{"order": "parallel spins", "energy_meV_per_magnetic_atom": 0}, {"order": "spins opposed in none of the Co1–Co1 pairs at 2.90 Å, none of the Co2–Co2 pairs at 2.90 Å, all of the Co1–Co2 pairs at 4.89 Å and none at 5.09 Å", "energy_meV_per_magnetic_atom": 3.7}, {"order": "spins opposed in none of the Co1–Co1 pairs at 2.90 Å, none of the Co2–Co2 pairs at 2.90 Å, none of the Co1–Co2 pairs at 4.89 Å and all at 5.09 Å", "energy_meV_per_magnetic_atom": 5.0}, {"order": "spins opposed in all of the Co1–Co1 pairs at 2.90 Å, none of the Co2–Co2 pairs at 2.90 Å, half of the Co1–Co2 pairs at 4.89 Å and half at 5.09 Å", "energy_meV_per_magnetic_atom": 82}]}, "structure": {"cell": {"a": 4.097, "c": 10.002}, "sites": [["La", "1a", 0, 0, 0], ["La", "1b", 0.5, 0.5, 0.4933], ["Co", "2c", 0.5, 0, 0.2367], ["Co", "2c", 0.5, 0, 0.7467], ["Ge", "1a", 0, 0, 0.356], ["Ge", "1a", 0, 0, 0.6347], ["Ge", "1b", 0.5, 0.5, 0.8555], ["P", "1b", 0.5, 0.5, 0.1436]], "relaxed_in": "r²SCAN", "starting_structure": "a calculated one, made by putting other elements into a structure from the Materials Project or the Crystallography Open Database and relaxing it with the learned potential PET-OMat"}, "ground_state": {"method": "r²SCAN", "program": "dft", "energy_above_hull_meV_per_atom": 8}, "notes_on_the_results": {"notes": ["By their coarse meshes of k-points, the list's energies can be several meV off.", "The magnetic order is undecided, since the lowest states are too close to rank with confidence. One of them has a net moment of 1.8 μB per formula unit, and the values are for another.", "This is the lowest state found from 16 collinear starts. The list's distances and energies, per Co, are from rougher runs with fewer k-points, on the structure relaxed from parallel spins. With the two compared states relaxed and with the full k-points, the best other state of short period (spins opposed in none of the Co1–Co1 pairs at 2.90 Å, none of Co2–Co2 at 2.90 Å, all of Co1–Co2 at 4.89 Å and all at 5.09 Å) lies 3.7 meV per Co higher. An order that turns over less often, as with two layers up and two down, lies closer to parallel spins, at +3.3 meV per Co with the full k-points, but isn't counted as the best other state. The list leaves out further states, from +5.3 up."]}}